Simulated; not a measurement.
{"formula": "Fe3IrPt6", "space_group": "P2_1/m", "property": "relaxed structure and formation energy", "method": {"name": "r²SCAN", "program": "our DFT code", "known_error": "On magnetic metals in our tests, it missed measured formation enthalpies by 0.08 eV per atom and volumes by 2% on average. Its competing phases and elements may have used any of our builds. Put on one zero, their energies agreed within 0.13 meV per atom in nine of ten, but about one magnetic run in fifty ended in another state."}, "notes": ["A learned potential took the relaxation's first steps, and DFT finished it. No distortion of lower symmetry was looked for, except any that an order of spins or orbitals brings, so the crystal may be unstable against one.", "The values with spin–orbit coupling rest on a further run, with no atom moved and the spins started along c. All the others leave it out. In our tests on six compounds, our DFT code and VASP differed by 0.01 eV per atom on average in the coupling's effect on the formation energy.", "The hull is built from a list of measured and predicted phases of these elements, in the same method. Most of those were relaxed by a learned potential and then loosely by DFT, which in a few left the potential's cell as it was.", "In our tests the cohesive energies of 22 transition metals missed by 0.4 eV per atom on average, and a compound carries its elements' errors in proportion.", "The states at the Fermi level are averaged over about 0.1 eV.", "A label such as Fe1 counts that element's sites, in the structure's order.", "The formation energy is relative to ferromagnetic bcc Fe, fcc Ir and fcc Pt.", "Our list of phases has no other structure of this formula, so none was compared.", "r²SCAN puts the magnetic metals Cr, Fe and Co too low in energy beside many of their compounds, so one that has been made can seem unstable, most of all where that element is among its competing phases. In our tests, the formation energies of CoSb, Co₂P, Zr₂Co, HfCo₂, FeGe, FeSi and Cr₃Si lay about 0.1 to 0.2 eV per atom above measured ones, but those of Pt's alloys with Cr or Fe (CrPt₃, FePt, FePt₃ and Fe₃Pt) lay about as far below.", "The magnetic orders were compared without spin–orbit coupling, which is strong on Ir, and can change which is lowest.", "r²SCAN can give a metal moments that are too large, or that the real one lacks, and can choose the wrong order."], "structure": {"cell": {"a": 7.266, "b": 4.431, "c": 9.498, "beta": 108.97}, "sites": [["Fe", "2e", 0.0994, 0.25, 0.236], ["Fe", "2e", 0.2943, 0.25, 0.0315], ["Fe", "2e", 0.6984, 0.25, 0.6312], ["Ir", "2e", 0.904, 0.25, 0.4343], ["Pt", "2e", 0.0945, 0.25, 0.7314], ["Pt", "2e", 0.2999, 0.25, 0.5333], ["Pt", "2e", 0.4886, 0.25, 0.3278], ["Pt", "2e", 0.5036, 0.25, 0.8384], ["Pt", "2e", 0.7052, 0.25, 0.1353], ["Pt", "2e", 0.898, 0.25, 0.9294]], "relaxed_in": "r²SCAN", "before_relaxation": {"source": "a guess, made by putting other elements into a known structure and scaling its cell", "space_group": "P2_1/m", "cell": {"a": 7.31, "b": 4.469, "c": 9.538, "beta": 108.74}, "sites": [["Fe", "2e", 0.0947, 0.25, 0.2348], ["Fe", "2e", 0.2994, 0.25, 0.031], ["Fe", "2e", 0.6964, 0.25, 0.6303], ["Ir", "2e", 0.9026, 0.25, 0.4356], ["Pt", "2e", 0.1023, 0.25, 0.7321], ["Pt", "2e", 0.299, 0.25, 0.5356], ["Pt", "2e", 0.4995, 0.25, 0.3312], ["Pt", "2e", 0.5011, 0.25, 0.8334], ["Pt", "2e", 0.6995, 0.25, 0.1367], ["Pt", "2e", 0.8987, 0.25, 0.9325]]}}, "values": {"formation_energy_eV_per_atom": -0.198, "energy_above_hull_meV_per_atom": 85, "cohesive_energy_eV_per_atom": 5.72, "band_gap_eV": 0.0, "states_at_fermi_level_per_eV_per_atom": 0.72, "unenhanced_sommerfeld_coefficient_mJ_per_K2_per_mol_of_atoms": 1.69, "density_g_per_cm3": 17.57, "volume_Å3_per_atom": 14.46, "magnetic_order": "ferromagnetic", "kind_of_order_is_decided_in_this_method": true, "net_moment_μB_per_formula_unit": 13.01, "formation_energy_with_spin_orbit_eV_per_atom": -0.185, "band_gap_with_spin_orbit_eV": 0.0, "states_at_fermi_level_with_spin_orbit_per_eV_per_atom": 0.73, "dimensions_of_bonding": 3, "is_polar": false, "nearest_neighbours_Å": {"Fe–Pt": 2.67, "Ir–Ir": 2.7, "Pt–Pt": 2.71}, "neighbours": {"Fe1": "8 Pt at 2.67 to 2.80 Å, 1 Ir at 2.70 Å and 3 Fe (2 at 2.73 and 1 at 2.75 Å) [anticuboctahedron]", "Fe2": "11 Pt at 2.71 to 2.82 Å and 1 Fe at 2.75 Å [anticuboctahedron]", "Fe3": "9 Pt at 2.69 to 2.79 Å, 2 Fe at 2.73 Å and 1 Ir at 2.75 Å [anticuboctahedron]", "Ir": "2 Ir at 2.70 Å, 2 Fe at 2.70 and 2.75 Å and 8 Pt at 2.71 to 2.85 Å [anticuboctahedron]", "Pt1 and Pt2": "4 Fe at 2.70 to 2.75 Å, 5 Pt at 2.71 to 2.81 Å and 3 Ir at 2.71 to 2.74 Å [anticuboctahedron]", "Pt3": "5 Fe at 2.67 to 2.79 Å, 6 Pt (3 at 2.73 and 3 at 2.77 Å) and 1 Ir at 2.85 Å [anticuboctahedron]", "Pt4": "8 Pt at 2.71 to 2.81 Å and 4 Fe (2 at 2.72, 1 at 2.74 and 1 at 2.77 Å) [anticuboctahedron]", "Pt5": "4 Fe (1 at 2.71, 2 at 2.72 and 1 at 2.82 Å), 7 Pt at 2.72 to 2.77 Å and 1 Ir at 2.74 Å [anticuboctahedron]", "Pt6": "5 Pt (2 at 2.71, 1 at 2.75 and 2 at 2.76 Å) and 7 Fe at 2.71 to 2.80 Å [anticuboctahedron]"}, "lowest_mixture_of_other_formulas": [{"formula": "FePt3", "space_group": "Pm-3m", "share_of_atoms": 0.629, "formation_energy_eV_per_atom": -0.297, "structure_is_from": "the Materials Project"}, {"formula": "FePt", "space_group": "P4/mmm", "share_of_atoms": 0.257, "formation_energy_eV_per_atom": -0.341, "structure_is_from": "the Materials Project"}, {"formula": "FeIr7", "space_group": "Fm-3m", "share_of_atoms": 0.114, "formation_energy_eV_per_atom": -0.071, "structure_is_from": "Alexandria"}], "energy_above_that_mixture_meV_per_atom": 85}, "run_times": {"relaxation_and_ground_state": ["The learned potential PET-OMat, first guess at the structure, which DFT may not use (20 atoms): 8 s on 4 vCPUs (Intel Xeon).", "Our DFT code, r²SCAN single point (20 atoms, 36 k-points, spin-polarised): 50 s on 4 vCPUs (Intel Xeon).", "Our DFT code, r²SCAN single point, 42 runs: from 14 s (20 atoms, 120 k-points, light settings) to 2.6 min (40 atoms, 60 k-points, spin-polarised, light settings) on 16 vCPUs, summing to 39 min.", "Our DFT code, r²SCAN relaxation, 3 runs (spin-polarised): from 67 s (20 atoms, 140 k-points, 6 steps) to 1.8 min (40 atoms, 70 k-points, 6 steps) on 16 vCPUs (Intel Xeon), summing to 4.5 min.", "Our DFT code, r²SCAN single point with band energies, 2 runs (20 atoms, 336 k-points, bands at 117 k-points, spin-polarised): 1.7 to 2.1 min each on 16 vCPUs (Intel Xeon).", "Our DFT code, r²SCAN single point with density of states (20 atoms, 72 k-points, 576-point k-mesh for the density of states, spin-polarised): 60 s on 16 vCPUs (Intel Xeon).", "Our DFT code, r²SCAN+SOC single point with density of states (20 atoms, 72 k-points, 576-point k-mesh for the density of states): 6.5 min on 16 vCPUs (Intel Xeon).", "Together these used 15 vCPU-hours."]}}